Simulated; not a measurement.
{"formula": "Cs3LaBr6", "space_group": "C2/c", "property": "effective masses", "method": {"name": "r²SCAN+rVV10 without spin–orbit coupling or phonons, as the bare bands' conductivity masses, averaged over each edge's carriers at 300 K", "program": "The DFT code and BoltzTraP2 26.3.1"}, "notes": ["A carrier's mass is the harmonic mean over directions.", "The distance to the next band is the least at one k-point, among the states within 0.1 eV of the edge.", "A density-of-states mass gives the effective density of states at 300 K, and can lie under the conductivity mass where a band isn't parabolic.", "Values are capped at 50 mₑ. A heavier mass is only rough, and the interpolation's noise can make it far too light.", "Coordinates of k are in the reciprocal axes of the conventional cell.", "The remaining notes are on the crystal's structure and ground state.", "The gap of a halide in r²SCAN+rVV10 is typically 25 to 35% too narrow, by our tests."], "caution": "Some of these results are doubtful; see the notes after them.", "values": {"electron_mass_mₑ": "over 50", "electron_masses_by_direction_mₑ": {"along b": "over 50", "at 8° from c": "over 50", "at 8° from the normal to the bc plane": "over 50"}, "electron_density_of_states_mass_mₑ": 21, "effective_density_of_conduction_states_at_300_K_per_cm3": 2.5e+21, "conduction_bottom_at": "zone-boundary point k = (0.5, 0.5, −0.5)", "distance_to_the_next_conduction_band_eV": 0.0, "hole_mass_mₑ": 8.4, "hole_masses_by_direction_mₑ": {"along c": 3.0, "along b": "over 50", "normal to the bc plane": "over 50"}, "hole_density_of_states_mass_mₑ": 6.8, "effective_density_of_valence_states_at_300_K_per_cm3": 4.5e+20, "valence_top_at": "Γ", "distance_to_the_next_valence_band_eV": 0.0}, "structure": {"cell": {"a": 28.416, "b": 8.59, "c": 13.624, "beta": 98.93}, "sites": [["Cs", "8f", 0.049, 0.2054, 0.9221], ["Cs", "8f", 0.1565, 0.1835, 0.6449], ["Cs", "8f", 0.159, 0.3238, 0.2961], ["La", "4c", 0.25, 0.25, 0], ["La", "4e", 0, 0.2985, 0.25], ["Br", "8f", 0.058, 0.2597, 0.4433], ["Br", "8f", 0.0606, 0.0561, 0.1798], ["Br", "8f", 0.0599, 0.444, 0.6991], ["Br", "8f", 0.1725, 0.038, 0.9171], ["Br", "8f", 0.17, 0.4511, 0.0308], ["Br", "8f", 0.2495, 0.1085, 0.197]], "relaxed_in": "r²SCAN+rVV10", "starting_structure": "a calculated one from the Materials Project"}, "ground_state": {"method": "r²SCAN+rVV10", "program": "dft", "energy_above_hull_meV_per_atom": 16, "magnetic_order": "none"}, "notes_on_the_results": {"notes": ["The conduction band comes within 0.02 eV of its bottom at Γ too.", "Electrons, whose edge lies at the zone-boundary point k = (0.5, 0.5, −0.5): 280 mₑ along b, 3100 at 8° from c and 11000 at 8° from the normal to the bc plane, with a harmonic mean of 760. Their band comes within 0.02 eV of that edge at Γ, where the gap counts as direct. Their density-of-states mass, with all bands and valleys, is 21.3 mₑ. Two bands meet at the edge, to within 5 meV.", "Holes, whose edge lies at Γ: 2.99 mₑ along c, 64 along b and 180 normal to the bc plane, with a harmonic mean of 8.42. Their density-of-states mass, with all bands and valleys, is 6.82 mₑ. At the edge's own wavevector, the next band lies 0.13 eV lower. Among the states within 0.1 eV of the edge, that vertical distance falls to zero.", "With spin–orbit coupling the valence top is at the zone-boundary point k = (1, 0, 0), so the holes' masses may differ from these.", "The remaining notes are on the crystal's structure and ground state.", "Another structure of this formula, one built by analogy with a form of Cs₃LaI₆, in space group P4_2/m, lies 5 meV per atom below the crystal."], "on_the_method": {"known_error": "We have no test on bands as narrow as its electrons' and holes', whose masses depend strongly on the functional, and whose real carriers often hop as small polarons."}}, "run_times": {"this_property": ["r²SCAN+rVV10 single point with band energies, 5 runs (40 atoms, 6 k-points): from 20 s (bands at 13 k-points) to 4.9 min (bands at 320 k-points) on 16 vCPUs (AMD EPYC), summing to 13 min.", "BoltzTraP2, band interpolation and Boltzmann transport (40 atoms, 48 bands, 174 irreducible k-points): 4 s on 4 vCPUs (Intel Xeon).", "Together these used 3.5 vCPU-hours."]}}